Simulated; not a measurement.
{"formula": "NdRu2P2", "space_group": "I4/mmm", "property": "Bader charges", "method": {"name": "r²SCAN, with Bader's analysis of the density", "program": "our DFT code", "known_error": "In our tests on ten compounds of lanthanides with 4f in the core, our DFT code's charge on the lanthanide was 0.03 to 0.08 e higher than VASP's, and no other element's differed by more."}, "notes": ["A Bader charge is not an oxidation state: in a salt it's usually smaller, and in an alloy it also counts how the atoms share the space.", "Our own script averages the atoms' charges, and gives any maximum of the density on a bond between two like atoms of a non-metal or metalloid to those atoms.", "Electrons between the atoms, as in an electride, count as an atom's unless the density has a maximum there.", "The remaining notes are on the crystal's structure and ground state.", "Nd is calculated as trivalent, with its 4f electrons held in the core, so their moment and levels are left out. Its PAW file is pslibrary's, regenerated with an added f projector that was set by agreement with VASP."], "structure": {"cell": {"a": 4.027, "c": 10.419}, "sites": [["Nd", "2a", 0, 0, 0], ["Ru", "4d", 0, 0.5, 0.25], ["P", "4e", 0, 0, 0.3611]], "relaxed_in": "r²SCAN", "starting_structure": "a calculated one from the Materials Project"}, "values": {"mean_charges_e": {"Nd": 1.63, "Ru": -0.24, "P": -0.57}, "mean_basin_volumes_Å3": {"Nd": 18.9, "Ru": 16.1, "P": 16.7}}, "ground_state": {"method": "r²SCAN", "program": "our DFT code", "energy_above_hull_meV_per_atom": 0, "magnetic_order_without_4f_moments": "none"}, "run_times": {"this_property": ["Our DFT code, r²SCAN single point with Bader charges (5 atoms, 1,125 k-points): 15 s on 4 vCPUs (AMD EPYC)."]}}